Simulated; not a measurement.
{"formula": "EuAuSb", "space_group": "P6_3/mmc", "property": "relaxed structure and ground state", "method": {"name": "r²SCAN+D4", "program": "dft", "in_general": "The crystal is relaxed with density functional theory in a plane-wave PAW code, using r²SCAN+D4, with spin. That is r²SCAN, a meta-GGA functional, with the D4 correction for dispersion forces. DFT starts from a learned potential's guess (PET-MAD or PET-OMat) where that lies near the starting structure, and from the starting structure too where the guess goes far. A few collinear magnetic orders are tried wherever a moment survives, and the relaxation keeps the starting symmetry unless such an order lowers it. All this is at 0 K, for perfectly ordered crystals, without zero-point energy, spin–orbit coupling or a Hubbard U. D4 adds an attraction between pairs of atoms, whose strength goes by their elements, their numbers of neighbours and their estimated charges, and a term for triples. For many elements the pairs' strength can change abruptly with the number of neighbours, which put steps of up to 40 meV per atom in the energies of their measured crystals as we scaled the cells. Such steps turned up with Be, Na, Mg, K, Ca, Cr, Mn, Fe, Co, Ni, Rb, Sr, Tc, Ru, Pd, In, Sn, Cs, Ba, Eu, Re, Os, Tl and Pb, though seldom with some of them. Smaller ones, of up to about 7 meV per atom, also turned up with some of the other elements, most often Mo and W.", "caveats": ["r²SCAN can make the volume of a compound of divalent Eu 5% too small. It also binds trivalent Eu too weakly, by about 0.6 eV for each Eu atom beyond its usual error, in our test against measurement."]}, "notes": ["r²SCAN can make the volume of a compound of divalent Eu 5% too small. It also binds trivalent Eu too weakly, by about 0.6 eV for each Eu atom beyond its usual error, in our test against measurement.", "The dispersion term of r²SCAN+D4 can change abruptly with an atom's number of neighbours. As we scaled measured crystals' cells, this put steps of up to 4 meV per atom in the energies of some with Eu. We didn't check this crystal or its elements' references for such a step. One could make its cell and energy wrong."], "caution": "Some of these results are doubtful; see the notes after them.", "values": {"volume_Å3_per_atom": 26.49, "density_g_per_cm3": 9.84, "formation_energy_eV_per_atom": -0.991, "band_gap_eV": 0.0, "magnetic_order": "ferromagnetic", "net_spin_moment_μB_per_formula_unit": 6.99, "largest_atomic_spin_moment_μB": 6.9}, "structure": {"cell": {"a": 4.687, "c": 8.355}, "sites": [["Eu", "2a", 0, 0, 0], ["Au", "2c", "1/3", "2/3", 0.25], ["Sb", "2d", "1/3", "2/3", 0.75]], "relaxed_in": "r²SCAN+D4", "starting_structure": "a measured one from the Crystallography Open Database", "before_relaxation": {"space_group": "P6_3/mmc", "cell": {"a": 4.669, "c": 8.486}, "sites": [["Eu", "2a", 0, 0, 0], ["Au", "2c", "1/3", "2/3", 0.25], ["Sb", "2d", "1/3", "2/3", 0.75]]}}, "measured": ["Measured at an unlisted temperature: a = 4.669 Å and c = 8.486 Å (Zeitschrift für Naturforschung B 36, 1193, 1981; COD 7209387). The relaxed volume is 0.8% smaller."], "notes_on_the_results": {"notes": ["Relaxed EuAuSb: space group P6_3/mmc, 6 atoms in the primitive cell, 26.49 Å³ per atom, 9.84 g/cm³", "Neighbours: Eu has 6 Au at 3.42 Å and 6 Sb at 3.42 Å. Au has 3 Sb at 2.71 Å and 6 Eu at 3.42 Å. Sb has 3 Au at 2.71 Å and 6 Eu at 3.42 Å.", "Formation energy: −0.991 eV per atom, from distorted bcc Eu (space group Cmme, antiferromagnetic in r²SCAN+D4), fcc Au (space group Fm-3m) and rhombohedral Sb (space group R-3m).", "Magnetism: ferromagnetic, with a net moment of 6.99 μB per formula unit (μ₀M = 1.026 T). The moments within atomic spheres, whose radii are about 0.4 of each atom's shortest bond and so grow with it, are Eu 6.90, Sb −0.04 μB.", "This is the lowest state found from six collinear starts. On the structure relaxed from parallel spins, rougher runs with fewer k-points give the states these energies in meV per Eu, by the share of Eu–Eu pairs that are opposed: parallel, 0; half at 4.18 Å and none at 4.69 Å, +5.1; none at 4.18 Å and 2/3 at 4.69 Å, +7.3; half at 4.18 Å and 2/3 at 4.69 Å, +8.6; all at 4.18 Å and none at 4.69 Å, +8.6. With the full k-points, and relaxed only where that promised a gain, the best other state of short period lies 7.8 meV per Eu higher. An order that turns over less often, as with two layers up and two down, or unevenly, as with one spin in four, lies closer to parallel spins, at +5.0 meV per Eu with the full k-points, but isn't counted as the best other state. The list leaves out further states, from +9.7 up.", "Band gap (r²SCAN+D4): none, as the valence and conduction bands overlap, by at least 0.63 eV. The density of states at the Fermi level, averaged over about 0.1 eV, is 0.13 per eV per atom. Its spin polarisation is 79%, in favour of the majority spin. But r²SCAN puts europium's filled 4f states too high, which often closes a gap, and makes what is said of the two spins unreliable. The electrons here nearly fill whole bands, so the real crystal may well be a semiconductor."], "on_the_method": {"caveats": ["The density of states at the Fermi level, averaged over about 0.1 eV, is 0.13 per eV per atom. Its spin polarisation is 79%, in favour of the majority spin. But r²SCAN puts europium's filled 4f states too high, which often closes a gap, and makes what is said of the two spins unreliable."]}}, "run_times": {"this_calculation": ["r²SCAN+D4 single point, 8 runs (spin-polarised): from 7 s (6 atoms, 75 k-points) to 26 s (6 atoms, 648 k-points) on 4 vCPUs (AMD EPYC), summing to 2.0 min.", "r²SCAN+D4 single point, 5 runs (12 atoms, spin-polarised): from 10 s (160 k-points, light settings) to 19 s (324 k-points) on 16 vCPUs (AMD EPYC), summing to 74 s.", "r²SCAN+D4 relaxation (6 atoms, 320 k-points, spin-polarised, 5 steps): 11 s on 16 vCPUs (Intel Xeon).", "r²SCAN+D4 single point with band energies, 2 runs (6 atoms, 648 k-points, spin-polarised): 9 s (bands at 128 k-points) and 13 s (bands at 374 k-points) on 16 vCPUs (AMD EPYC).", "r²SCAN+D4 single point with band energies, 2 runs (6 atoms, 648 k-points, spin-polarised): 12 s (bands at 21 k-points) and 29 s (bands at 27 k-points) on 4 vCPUs (AMD EPYC).", "Together these used 39 vCPU-minutes."]}}